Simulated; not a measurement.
{"formula": "MgV4Ir5", "space_group": "P4/mmm", "property": "electric field gradients and quadrupole couplings", "method": {"name": "r²SCAN", "program": "dft", "known_error": "These runs use the DFT code's usual PAW data, as the ground state did."}, "notes": ["The gradients are for atoms at rest. Vzz is the tensor's principal value of largest size. A coupling is the size of eQVzz/h, for the isotope's tabulated quadrupole moment Q (Stone, IAEA, INDC(NDS)-0833, 2021). A site's number counts its element's sites in the structure's order.", "Spin–orbit coupling is left out, which can move the gradients at and beside Ir. In our tests it moved some heavy elements' by next to nothing, and Bi's in Bi₂Se₃ by over half.", "The remaining notes are on the crystal's structure and ground state.", "r²SCAN can give a metal moments that are too large, or that the real one lacks, and can choose the wrong order."], "caution": "Some of these results are doubtful; see the notes after them.", "structure": {"cell": {"a": 2.806, "c": 17.842}, "sites": [["Mg", "1a", 0, 0, 0], ["V", "2g", 0, 0, 0.1997], ["V", "2g", 0, 0, 0.4003], ["Ir", "1d", 0.5, 0.5, 0.5], ["Ir", "2h", 0.5, 0.5, 0.1091], ["Ir", "2h", 0.5, 0.5, 0.3024]], "relaxed_in": "r²SCAN", "starting_structure": "a calculated one from the Alexandria database"}, "values": {"sites": {"Mg": {"Vzz_1e21_V_per_m2": -0.18, "asymmetry": 0.0, "isotope": "25Mg", "quadrupole_coupling_size_MHz": 0.864, "highest_NQR_line_MHz": 0.259}, "V1": {"Vzz_1e21_V_per_m2": 0.48, "asymmetry": 0.0, "isotope": "51V", "quadrupole_coupling_size_MHz": 0.599, "highest_NQR_line_MHz": 0.128}, "V2": {"Vzz_1e21_V_per_m2": 1.07, "asymmetry": 0.0, "isotope": "51V", "quadrupole_coupling_size_MHz": 1.34, "highest_NQR_line_MHz": 0.287}, "Ir1": {"Vzz_1e21_V_per_m2": 7.53, "asymmetry": 0.0, "Vzz_axis": "along c", "isotope": "191Ir", "quadrupole_coupling_size_MHz": 149, "highest_NQR_line_MHz": 74.3}, "Ir2": {"Vzz_1e21_V_per_m2": 22.2, "asymmetry": 0.0, "Vzz_axis": "along c", "isotope": "191Ir", "quadrupole_coupling_size_MHz": 438, "highest_NQR_line_MHz": 219}, "Ir3": {"Vzz_1e21_V_per_m2": 10.6, "asymmetry": 0.0, "Vzz_axis": "along c", "isotope": "191Ir", "quadrupole_coupling_size_MHz": 210, "highest_NQR_line_MHz": 105}}}, "ground_state": {"method": "r²SCAN", "program": "dft", "energy_above_hull_meV_per_atom": 40, "magnetic_order": "ferrimagnetic", "kind_of_order_is_decided_in_this_method": false}, "notes_on_the_results": {"notes": ["By Löwdin's projections in the DFT code, Ir1's d orbitals hold 7.95 electrons, and dxy + dx²−y² − (dxz + dyz)/2 − dz² is −0.04, with z along the axis of Vzz; Ir2's d orbitals hold 8.15 electrons, and dxy + dx²−y² − (dxz + dyz)/2 − dz² is −0.12, with z along the axis of Vzz; Ir3's d orbitals hold 7.96 electrons, and dxy + dx²−y² − (dxz + dyz)/2 − dz² is −0.06, with z along the axis of Vzz. These counts move charge from anions to cations, so they compare only between sites with like neighbours, and to about 0.03 electron. A positive imbalance makes Vzz more positive, but uneven p orbitals, which aren't counted, often outweigh it.", "The gradient at Ir1, Ir2 and Ir3 is less sure than the known error says.", "At Mg, V1 and V2, a coarser mesh of k-points may change the gradient by up to a quarter, or by 0.04 × 10²¹ V/m² where it is small.", "The gradients are those of the magnetic state, whose order, uneven filling of the orbitals or slight distortion can give a site a gradient or an asymmetry that the structure's symmetry forbids. Where it makes a site's atoms differ, the largest is given. Vzz runs from +9.2 to +10.6 at Ir3, from +0.44 to +0.48 at V1 and from +1.03 to +1.07 at V2. An NQR line leaves out the hyperfine field of that order, which would split it.", "The remaining notes are on the crystal's structure and ground state.", "The magnetic order is undecided, since the lowest states are too close to rank with confidence."]}, "run_times": {"this_property": ["r²SCAN single point with electric field gradients (10 atoms, 2,700 k-points, spin-polarised): 3.9 min on 16 vCPUs (Intel Xeon).", "r²SCAN single point with electric field gradients on a coarser k-mesh as a check (10 atoms, 1,352 k-points, spin-polarised): 6.0 min on 4 vCPUs (Intel Xeon).", "r²SCAN single point (10 atoms, 1,024 k-points, spin-polarised): 71 s on 16 vCPUs (AMD EPYC).", "Together these used 1.7 vCPU-hours."]}}